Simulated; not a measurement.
{"formula": "Cs2AuTaSe4", "space_group": "Fddd", "property": "electric field gradients and quadrupole couplings", "method": {"name": "r²SCAN+rVV10", "program": "dft", "known_error": "These runs use's own PAW data, which differ from the ground state's."}, "notes": ["The gradients are for atoms at rest. Vzz is the tensor's principal value of largest size. A coupling is the size of eQVzz/h, for the isotope's tabulated quadrupole moment Q (Stone, IAEA, INDC(NDS)-0833, 2021).", "Spin–orbit coupling is left out, which can move the gradients at and beside Au and Ta. In our tests it moved some heavy elements' by next to nothing, and Bi's in Bi₂Se₃ by over half.", "The remaining notes are on the crystal's structure and ground state.", "The gap in r²SCAN+rVV10 is typically 20 to 30% too narrow, by our tests."], "caution": "Some of these results are doubtful; see the notes after them.", "values": {"sites": {"Cs": {"Vzz_1e21_V_per_m2": -5.17, "asymmetry": 0.92, "isotope": "133Cs", "quadrupole_coupling_size_MHz": 0.429, "highest_NQR_line_MHz": 0.084}, "Au": {"Vzz_1e21_V_per_m2": -13.7, "asymmetry": 0.15, "Vzz_axis": "along a", "isotope": "197Au", "quadrupole_coupling_size_MHz": 181, "highest_NQR_line_MHz": 90.9}, "Ta": {"Vzz_1e21_V_per_m2": -3.91, "asymmetry": 0.81, "isotope": "181Ta", "quadrupole_coupling_size_MHz": 300, "highest_NQR_line_MHz": 59.8}, "Se": {"Vzz_1e21_V_per_m2": 16.7, "asymmetry": 0.42}}}, "structure": {"origin_choice": 2, "cell": {"a": 5.956, "b": 14.503, "c": 24.95}, "sites": [["Cs", "16g", 0.125, 0.125, 0.3027], ["Au", "8a", 0.125, 0.125, 0.125], ["Ta", "8b", 0.125, 0.125, 0.625], ["Se", "32h", 0.099, 0.2752, 0.8183]], "relaxed_in": "r²SCAN+rVV10", "starting_structure": "a calculated one from the Alexandria database"}, "ground_state": {"method": "r²SCAN+rVV10", "program": "dft", "energy_above_hull_meV_per_atom": 8, "magnetic_order": "none"}, "notes_on_the_results": {"notes": ["By Löwdin's projections in the DFT code, Au's d orbitals hold 9.68 electrons, and dxy + dx²−y² − (dxz + dyz)/2 − dz² is +0.06, with z along the axis of Vzz. These counts move charge from anions to cations, so they compare only between sites with like neighbours, and to about 0.03 electron. A positive imbalance makes Vzz more positive, but uneven p orbitals, which aren't counted, often outweigh it.", "The gradient at Au is less sure than the known error says. Those of linear gold(I) were 11 to 38% too small, and those of square-planar gold(III) up to 1.9 mm/s off, most of all where the measured one is near zero.", "Where the asymmetry is near 1, Vzz's sign and axis say little."]}, "run_times": {"this_property": ["r²SCAN+rVV10 single point with electric field gradients (16 atoms, 80 k-points): 28 s on 4 vCPUs (Intel Xeon).", "r²SCAN+rVV10 single point (16 atoms, 80 k-points): 14 s on 16 vCPUs (AMD EPYC).", "Together these used 5.6 vCPU-minutes."]}}